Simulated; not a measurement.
{"title": "The residual resistivity of TaN (rock salt) with H on sites of N, 12.0 for each 100 of all its sites, which is 24% of its N sites", "composition, at.%": {"Ta": 50.0, "N": 38.0, "H": 12.0}, "the perfect crystal": "TaN (rock salt), Fm-3m (225)", "series": ["The residual resistivity of TaN (rock salt) with H on sites of N", "The residual resistivity of TaN (rock salt) with defects, about 12 for each 100 of all the crystal's sites", "The residual resistivity of nitrides with H on sites of N, about 12 for each 100 of all the crystal's sites"], "method": "The Kubo–Greenwood formula, summed by our own script on the levels and velocities of plane-wave PAW DFT in VASP 6.6.1, in r²SCAN, PBEsol and LDA, all on structures that PBEsol relaxed at 520 eV on 2×2×2 k-points. Each method has one self-consistent run on each cell, on 8 other inequivalent k-points, at 400 eV, with a Gaussian smearing of 0.1 eV and the PBE PAW datasets H, N and Ta. The runs have no spin, and no moments were tried. A periodic cell conducts perfectly by itself, so each one's conductivity, as a mean over directions, was summed with an added scattering rate η of 0.1 to 0.5 eV (a Lorentzian's half width), and fitted to 1/(ρ + aη) + cη. The result is the cells' mean ρ, and the extrapolation is our own. The atoms are at rest, so it leaves out phonons, as well as grain boundaries, surfaces, spin–orbit coupling and localisation beyond the cell.", "structures found by": "Three supercells of different shapes each had 104 Ta and 104 N sites. In each, 25 random N atoms were replaced by H. Each cell was shaken and relaxed on the learned potential PET-MAD, and PBEsol then relaxed its atoms and its cell. The disorder is frozen in, and wasn't annealed. We didn't calculate whether the crystal would hold so much, or would hold it in this form, so a real film may instead have other defects, clusters or a second phase.", "our tests": "We compared about 680 of our results with about 3 defects for each 100 sites, in PBEsol, with the dilute limit by another method and program, which they needn't match exactly. In hosts with ample carriers, about 530 defects with no spin gave a median of 0.99 times that limit, with four fifths between 0.78 and 1.22 times, and all between 0.3 and 2.5. Another 70 weak scatterers, whose limit is under 5 µΩ·cm, gave 0.8 to 2.3 times, and 34 that were run with spin 0.2 to 1.9. In semimetals and other hosts with few carriers, 46 gave 0.1 to 3.3 times. That leaves out the cases that we call unresolved and ten whose guests lay in another place, and no larger amount was compared. The functionals share these errors, so their spread is no bound on them.", "lab check": "This method narrowly passed its lab check on crystals. r²SCAN (or PBEsol, for three with moments) was off by a factor of 1.32 on average, where our limit for passing is 1.35, against the measured residual resistivities of 21 crystals with 2 to 26% of vacancies or solutes. It gave 0.6 to 1.3 times the measured value, but 3.5 times for one nitride whose perfect crystal is unstable. It put in the right order all ten pairs that differ only in amount, and whose measured values differ by over 20%. None had interstitials or exchanged atoms, and none was of NiAl, TiN, Ru, Mo, Rh or Ir.", "doubts": ["Some of these results are doubtful; see the notes after them."], "the methods' range, as % of their mean": 10, "the first cell": {"vectors, Å": [[10.868, 6.498, 0.017], [-6.557, 8.707, -6.542], [-4.342, 6.517, 10.855]], "atoms, Å": [["H", 6.53, 6.57, 2.17], ["H", 8.64, 8.68, 2.19], ["H", -4.36, 8.77, -2.12], ["H", 4.41, 8.66, 2.19], ["H", 6.49, 10.78, 2.19], ["H", 6.51, 8.67, 4.27], ["H", -0.01, 10.88, 0.01], ["H", 2.1, 13.03, 0.01], ["H", -4.38, 10.76, -0.03], ["H", 2.19, 8.62, 4.35], ["H", -4.31, 15.32, 0.02], ["H", 4.43, 8.63, 6.49], ["H", -2.16, 6.55, 6.51], ["H", -2.19, 10.82, 2.11], ["H", 2.16, 15.15, 2.13], ["H", 0.01, 8.63, 6.48], ["H", -2.23, 15.31, 2.09], ["H", -6.53, 17.4, 4.36], ["H", 6.52, 4.34, 0.03], ["H", -0.06, 2.16, 0.08], ["H", 0.04, 19.62, 4.35], ["H", -8.71, 15.27, 4.39], ["H", 6.48, 10.84, -2.14], ["H", 6.5, 8.72, 0.08], ["H", -2.26, 8.76, -4.37], ["N", -2.11, 4.39, -0.01], ["N", -4.46, 10.92, -4.29], ["N", -2.25, 13.05, -4.31], ["N", -0.1, 4.36, 2.24], ["N", 2.22, 10.82, -2.23], ["N", 4.32, 13.03, -2.22], ["N", -0.12, 6.54, -0.11], ["N", 2.19, 8.69, -0.05], ["N", 4.27, 10.86, 0.03], ["N", -4.55, 6.53, 0.03], ["N", 2.29, 6.48, 2.31], ["N", -2.12, 6.55, 2.19], ["N", -4.35, 13.07, -2.26], ["N", 4.35, 6.45, 4.35], ["N", -2.13, 4.35, 4.35], ["N", -2.17, 10.87, -2.22], ["N", -0.06, 13.08, -2.21], ["N", 2.23, 15.2, -2.15], ["N", -6.6, 10.88, -2.21], ["N", -2.14, 8.65, -0.1], ["N", 4.32, 15.18, -0.01], ["N", -0.01, 8.65, 2.18], ["N", 2.15, 10.85, 2.2], ["N", 4.34, 12.97, 2.23], ["N", -4.43, 8.61, 2.22], ["N", -0.01, 6.48, 4.25], ["N", 4.33, 10.91, 4.35], ["N", -4.39, 6.5, 4.32], ["N", 6.51, 10.87, 6.56], ["N", -2.16, 13.08, 0.0], ["N", -0.07, 15.16, -0.05], ["N", 2.18, 17.4, -0.04], ["N", -6.58, 13.02, 0.03], ["N", -0.07, 13.04, 2.22], ["N", -6.51, 10.92, 2.19], ["N", -2.15, 8.69, 4.27], ["N", 0.0, 10.9, 4.31], ["N", 2.13, 12.86, 4.27], ["N", 4.33, 15.17, 4.25], ["N", -4.39, 10.91, 4.28], ["N", 2.17, 10.9, 6.57], ["N", 4.43, 12.93, 6.59], ["N", -4.28, 8.69, 6.73], ["N", -6.48, 15.26, 2.19], ["N", 2.18, 8.7, 8.7], ["N", 4.39, 10.83, 8.69], ["N", -4.4, 6.53, 8.67], ["N", -4.48, 13.03, 2.12], ["N", 0.0, 17.39, 2.1], ["N", -8.74, 12.9, 2.14], ["N", -2.11, 13.01, 4.38], ["N", -0.04, 15.38, 4.32], ["N", 2.16, 17.38, 4.4], ["N", -6.53, 13.0, 4.3], ["N", -2.17, 10.88, 6.36], ["N", 0.03, 12.87, 6.56], ["N", 2.15, 15.22, 6.54], ["N", -6.52, 10.97, 6.51], ["N", -2.17, 8.72, 8.69], ["N", -0.04, 10.84, 8.7], ["N", 2.19, 13.1, 8.62], ["N", 4.38, 15.19, 8.65], ["N", -0.13, 4.32, -2.15], ["N", 8.76, 6.5, 0.02], ["N", -4.4, 15.28, 4.28], ["N", -2.21, 17.36, 4.22], ["N", -4.38, 13.03, 6.41], ["N", -2.33, 15.29, 6.32], ["N", -0.02, 17.34, 6.55], ["N", -4.4, 6.49, -4.35], ["N", 2.29, 6.51, -2.05], ["N", 4.3, 8.67, -2.17], ["N", -2.11, 6.51, -2.2], ["N", 2.27, 4.34, -0.09], ["N", 4.27, 6.47, 0.0], ["N", -0.02, 10.92, -4.26], ["N", 2.16, 13.09, -4.24], ["N", 4.28, 15.2, -4.31], ["N", -0.08, 8.68, -2.19], ["Ta", 6.51, 8.76, -2.08], ["Ta", -6.51, 8.7, -6.51], ["Ta", 2.2, 2.18, 0.03], ["Ta", 4.46, 4.27, 0.04], ["Ta", 6.52, 6.53, -0.02], ["Ta", 8.71, 8.71, 0.0], ["Ta", -0.21, 8.71, -4.38], ["Ta", 2.16, 10.92, -4.44], ["Ta", 4.3, 13.06, -4.46], ["Ta", -2.34, 4.34, -2.16], ["Ta", 0.12, 6.49, -2.27], ["Ta", 2.13, 8.63, -2.32], ["Ta", 4.46, 10.86, -2.12], ["Ta", 0.06, 4.29, 0.04], ["Ta", 2.08, 6.49, 0.13], ["Ta", 4.4, 8.7, 0.04], ["Ta", 6.5, 10.87, 0.01], ["Ta", -0.13, 2.18, 2.15], ["Ta", 2.1, 4.37, 2.1], ["Ta", 4.45, 6.57, 2.15], ["Ta", 6.52, 8.68, 2.13], ["Ta", -4.39, 8.73, -4.35], ["Ta", -2.21, 10.81, -4.41], ["Ta", -0.02, 13.15, -4.39], ["Ta", 2.08, 15.26, -4.38], ["Ta", -4.35, 6.51, -2.15], ["Ta", -2.27, 8.72, -2.29], ["Ta", 0.01, 10.87, -2.03], ["Ta", 2.11, 13.02, -2.03], ["Ta", -6.4, 8.72, -2.16], ["Ta", -2.34, 6.5, -0.01], ["Ta", 0.0, 8.8, -0.02], ["Ta", 2.07, 10.91, 0.03], ["Ta", 4.12, 13.02, 0.01], ["Ta", -2.27, 4.31, 2.16], ["Ta", 0.11, 6.49, 2.04], ["Ta", 2.22, 8.63, 2.22], ["Ta", 4.4, 10.76, 2.19], ["Ta", 0.08, 4.34, 4.42], ["Ta", 2.18, 6.56, 4.46], ["Ta", 4.35, 8.65, 4.35], ["Ta", 6.51, 10.78, 4.3], ["Ta", -4.37, 10.84, -2.12], ["Ta", -2.22, 13.0, -2.14], ["Ta", -0.04, 15.28, -2.27], ["Ta", 2.04, 17.37, -2.27], ["Ta", -4.33, 8.71, -0.04], ["Ta", -2.16, 10.86, -0.03], ["Ta", 0.02, 12.98, 0.0], ["Ta", 2.09, 15.13, 0.03], ["Ta", -4.34, 6.36, 2.15], ["Ta", -2.24, 8.82, 2.1], ["Ta", -0.08, 10.85, 2.11], ["Ta", 2.13, 13.04, 2.11], ["Ta", 4.17, 15.18, 2.11], ["Ta", -2.17, 6.54, 4.47], ["Ta", 0.06, 8.64, 4.38], ["Ta", 2.17, 10.65, 4.34], ["Ta", 4.25, 13.09, 4.44], ["Ta", -2.19, 4.47, 6.52], ["Ta", 0.0, 6.48, 6.52], ["Ta", 2.16, 8.7, 6.55], ["Ta", 4.35, 10.68, 6.5], ["Ta", -6.42, 10.83, -0.01], ["Ta", -4.39, 13.05, -0.03], ["Ta", -2.23, 15.23, -0.03], ["Ta", -0.07, 17.38, -0.13], ["Ta", -4.3, 10.86, 2.09], ["Ta", -2.24, 12.98, 2.13], ["Ta", 0.01, 15.2, 2.16], ["Ta", 2.14, 17.19, 2.14], ["Ta", -4.37, 8.72, 4.46], ["Ta", -2.21, 10.85, 4.13], ["Ta", 0.02, 13.17, 4.41], ["Ta", 2.12, 15.15, 4.22], ["Ta", -4.2, 6.56, 6.49], ["Ta", -2.1, 8.65, 6.5], ["Ta", -0.01, 10.67, 6.52], ["Ta", 2.22, 13.11, 6.42], ["Ta", 4.41, 15.21, 6.44], ["Ta", -2.18, 6.52, 8.69], ["Ta", 0.0, 8.67, 8.66], ["Ta", 2.2, 10.89, 8.8], ["Ta", 4.27, 13.02, 8.75], ["Ta", -6.65, 13.16, 2.14], ["Ta", -4.29, 15.21, 2.08], ["Ta", -2.18, 17.33, 2.06], ["Ta", 0.01, 19.58, 2.29], ["Ta", -6.54, 10.76, 4.34], ["Ta", -4.25, 13.08, 4.27], ["Ta", -2.21, 15.18, 4.14], ["Ta", -0.03, 17.57, 4.36], ["Ta", -4.33, 10.82, 6.52], ["Ta", -2.17, 13.12, 6.58], ["Ta", -0.11, 15.11, 6.46], ["Ta", 2.16, 17.33, 6.67], ["Ta", -4.3, 8.67, 8.91], ["Ta", -2.26, 10.91, 8.58], ["Ta", 0.11, 12.99, 8.72], ["Ta", -8.76, 13.11, 4.31], ["Ta", -6.59, 15.24, 4.36], ["Ta", -4.39, 17.49, 4.35], ["Ta", -2.19, 19.55, 4.35], ["Ta", -6.59, 13.21, 6.48]]}, "notes_on_the_results": {"doubts": ["The perfect crystal should give zero, but gives 15 µΩ·cm in r²SCAN, 14 µΩ·cm in PBEsol and 13 µΩ·cm in LDA, as the fit can take low transitions between a crystal's own bands for scattering, and a distorted host may truly scatter. This value may be too high by about as much.", "Even with no defects, the shaken crystal's atoms ended 0.14 Å (rms) from the sites that another functional gave, so the host is unstable, or its structure depends on the functional. Its own distortion is in these values and in the perfect crystal's.", "In a test in PBEsol, a small cell of this perfect crystal distorted by itself, so part of the value may come from the host's own distortion. "]}, "run_times": ["relaxations with the learned potential PET-MAD, and not DFT, 4 runs (208 atoms): 43 to 127 s each on 4 vCPUs (AMD EPYC, Intel Xeon).", "PBEsol relaxation, in VASP, 7 runs (208 atoms): 1,395 to 4,159 s each on 32 vCPUs (AMD EPYC, Intel Xeon).", "r²SCAN single point with optical matrix elements, in VASP, 6 runs (208 atoms): 1,016 to 2,673 s each on 32 vCPUs (AMD EPYC).", "PBEsol single point with optical matrix elements, in VASP, 6 runs (208 atoms): 766 to 1,424 s each on 32 vCPUs (AMD EPYC, Intel Xeon).", "LDA single point with optical matrix elements, in VASP, 6 runs (208 atoms): 666 to 1,174 s each on 32 vCPUs (AMD EPYC, Intel Xeon)."]}